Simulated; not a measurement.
{"formula": "AmBO3", "space_group": "Pnma", "property": "refractive index and optical absorption", "method": {"name": "r²SCAN by independent particles, moved to HSE06's gap, without excitons, local fields, phonons or spin–orbit coupling", "program": "dft", "known_error": "In our test on PbTe, whose gap spin–orbit coupling nearly closes, this method falsely made it a solar cell of 28% efficiency."}, "notes": ["Spin–orbit coupling, which is left out, splits a partly filled f shell, and may change the gap and this spectrum markedly.", "The onsets share the error of HSE06's gap. We have no test on such magnets, and in our tests on four magnetic dioxides of actinides HSE06 missed the measured gap by 0.3 eV on average.", "Coordinates of k are in the reciprocal axes of the conventional cell.", "The remaining notes are on the crystal's structure and ground state.", "Nearly all the compounds of Am from which the hull is built are copies of like elements' compounds, so a missing competing phase is likelier than usual.", "A partly filled 5f shell has several states in r²SCAN, and a calculation can end in one that is up to 0.1 eV per atom above the lowest, with another gap and another ranking of the magnetic orders. In our tests against measurement, r²SCAN bound trivalent americium too weakly, by about 0.8 eV for each Am atom, and tetravalent by 0.4. So it can make americium divalent where it really isn't.", "The ground state's moments on americium are the spins alone, without the orbital moments that spin–orbit coupling brings. In trivalent americium, the usual kind, the orbital moment cancels the spin, so americium may really have no moment.", "r²SCAN puts the filled 5f levels of americium too high and the empty ones too low, so the real gap may be much wider than r²SCAN's, as it was by 1.5 to 2 eV in our tests of three dioxides.", "The ground state's two gaps alone don't show whether spin–orbit coupling has inverted the bands.", "With spin–orbit coupling a gap in r²SCAN is usually too narrow, unless the bands are inverted, so it needn't be nearer the real one than the gap without.", "r²SCAN can choose the wrong magnetic order, or give one to a crystal that really has none."], "caution": "Some of these results are doubtful; see the notes after them.", "structure": {"cell": {"a": 5.759, "b": 5.053, "c": 7.987}, "sites": [["Am", "4c", 0.2408, 0.25, 0.0861], ["B", "4c", 0.087, 0.25, 0.7369], ["O", "4c", 0.0997, 0.25, 0.5674], ["O", "8d", 0.0935, 0.0164, 0.825]], "relaxed_in": "r²SCAN", "starting_structure": "a guess, made by putting other elements into another crystal's structure, with its cell estimated from like compounds, by learned potentials and a fit to DFT's volumes"}, "values": {"refractive_index_at_long_wavelengths": 1.92, "electronic_permittivity": 3.7, "refractive_index_at_589_nm": 1.97, "refractive_index_at_589_nm_by_polarisation": {"along a": 1.86, "along b": 1.98, "along c": 2.06}, "birefringence_at_long_wavelengths": 0.155, "birefringence_at_589_nm": 0.198, "abbe_number": 23, "onset_of_direct_absorption_at_1_per_μm_eV": 3.46, "onset_above_band_gap_eV": 0.05, "onset_of_direct_absorption_at_10_per_μm_eV": 3.49, "direct_absorption_at_589_nm_per_μm": 0, "efficiency_of_an_ideal_solar_cell_0.5_μm_thick_by_direct_absorption_percent": 1.4}, "ground_state": {"method": "r²SCAN", "program": "dft", "energy_above_hull_meV_per_atom": 22, "magnetic_order": "antiferromagnetic"}, "notes_on_the_results": {"notes": ["Spin–orbit coupling takes much of r²SCAN's gap, so this spectrum, which lacks it, may be far from the real one.", "Every transition is moved up by 2.67 eV, which makes the least direct gap 3.46 eV, as in HSE06. The band gap in HSE06 is 3.40 eV, and without phonons nothing is absorbed between the two.", "The transition across r²SCAN's least direct gap, at a point near k = (0, 0.34, 0), is forbidden or nearly so: its Kane energy 2|p|²/m is under 0.01 eV. No transition at that point up to 3.0 eV higher has a mean Kane energy of 1 eV. But absorption is strong just above that gap, so the transition across the least direct gap doesn't describe the edge.", "The polarisations' onsets lie close together: their spread, from where one reaches 1 per μm to where all do, is 0.02 eV.", "Up to 10 eV, the mean ε₂, smoothed by 0.1 eV, has peaks of 2.4 at 3.6 eV, 2.0 at 6.7 eV, 1.5 at 7.7 eV and 1.9 at 8.5 eV.", "The shift exceeds the gap that it corrects, so the strength of the absorption near the edge is uncertain. Where that absorption is strong, the index is uncertain too, even at long wavelengths. In a magnet one shift for all transitions is crude, and those within an ion's own shell, which colour many such crystals, are missing. Local fields, which are strong in a molecule or a molecular ion, would lower the index most along its bonds, and can halve the birefringence. With Am, spin–orbit coupling could lower the edge by anything from almost nothing to about 1.2 eV, and no value from this spectrum is corrected for that. If p, d or f levels of Am form a band edge, spin–orbit coupling mixes them, which can brighten a weak or forbidden transition, though not one that parity forbids. r²SCAN misplaces the f levels of Am, so the transitions from or to them are unreliable.", "The remaining notes are on the crystal's structure and ground state.", "The crystal lies 22 meV per atom above another structure of this formula, one built by analogy with a form of YBO₃, in space group Cmcm."]}, "run_times": {"this_property": ["HSE06 single point with band energies, 2 runs (20 atoms, 36 k-points, bands at 10 k-points, spin-polarised): 7.8 to 9.1 min each on 16 vCPUs (Intel Xeon).", "PBEsol+U single point, 2 runs (20 atoms, 12 k-points, spin-polarised): 15 to 27 s each on 4 vCPUs (Intel Xeon).", "PBEsol+U search for the lowest filling of the orbitals (20 atoms, 12 k-points, spin-polarised, light settings): 1.8 min on 4 vCPUs (Intel Xeon).", "r²SCAN single point with independent-particle optics, 2 runs (20 atoms, 180 k-points, spin-polarised): 87 s (1 k-point for the optics, 74 empty bands) and 12 min (102 empty bands, k·p interpolation between the k-points) on 16 vCPUs (Intel Xeon).", "Together these used 8.3 vCPU-hours."]}}